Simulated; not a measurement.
{"material": "amorphous Ge₂₁S₆₅Te₁₄", "family": "selector and phase-change alloys", "design": {"base": "S", "second": "Te", "second_percent": 14, "third": "Ge", "third_percent": 21, "fourth": null, "fourth_percent": 0}, "nominal_atomic_percent": {"Ge": 21.0, "S": 65.0, "Te": 14.0}, "method": "One cell of this glass, which learned potentials quenched from the melt and DFT then relaxed. One cell's values scatter about the glass's. The melts were cooled under a load, which was chosen to bring six trial glasses near their measured densities. So fast a quench leaves more disorder than a real glass has, and the composition may really crystallise or unmix. VASP then calculated the cells in r²SCAN+rVV10 at one k-point, without spin. A cell counts as relaxed if no force is over 0.15 eV/Å. A learned potential proposes how the ions follow a strain or a field, and directions in which it slides are pinned. That can leave one cell's modulus a fifth too high. The moduli are Voigt's averages, an upper bound. Neighbours are counted within 0.4 Å of the sum of their covalent radii but not across four-membered rings, and their means are over the atoms. The mean bond length averages each kind of bond's median. The formation energy is from the elements' crystals and molecules, whose runs had their own cutoff and k-meshes, with no correction. The electrons' responses are plain r²SCAN's. The spectrum is of independent electrons on a finer mesh, with the empty bands raised by HSE06's shift. Tauc's line is fitted where α is 100,000 to 400,000 per cm. The index is at 1550 nm, from that spectrum alone. The index leaves out the defects' absorption, below the Tauc gap or under 0.25 eV in r²SCAN. A nearly gapless cell's index can be a fifth from the others'.", "check_against_measurements": {"summary": "Against measurements on chalcogenide films and glasses, this method's mean error, and its root-mean-square error in a change, were: density 3% low and 4% (32 cases, and 1 with no value); Young's modulus 14% low and 20% (32 cases); index 7% high and 11% (18 cases); dielectric constant κ 4% high and 24% (8 cases, and 2 with no value); Tauc gap 22% low and 29% (27 cases). Over amorphous materials of all sorts, they were 1% high and 2% for 50 bond lengths, and 1% high and 13% for 53 coordination numbers. Between like materials the Tauc gap did no better than predicting no change. There were too few cases to judge dielectric constant κ. No formation energy or thermal conductivity was compared.", "properties": {"density": {"bar": "met", "least_change_taken_as_resolved": "10%"}, "Young's modulus": {"bar": "missed, with an error in a change of 20%, against a bar of 13% and 44% for predicting no change", "least_change_taken_as_resolved": "22%"}, "refractive index": {"bar": "missed, with an error in a change of 11%, against a bar of 3.5% and 22% for predicting no change", "least_change_taken_as_resolved": "13%"}, "mean bond length": {"bar": "missed, with an error in a change of 2.7% among films, against a bar of 2% and 22% for predicting no change", "least_change_taken_as_resolved": "4%"}, "mean coordination number": {"bar": "missed, with an error in a change of 13% (15% among films), against a bar of 10% and 69% for predicting no change", "least_change_taken_as_resolved": "17%"}}, "failed": {"Tauc gap, between like materials": "an error in a change of 29%, against a bar of 9% and 24% for predicting no change"}}, "atoms_in_the_cell": {"Ge": 21, "S": 65, "Te": 14}, "density_g_per_cm3": 2.985, "youngs_modulus_gpa": 13.033, "mean_coordination": 2.44, "mean_bond_length_angstrom": 2.276, "formation_energy_ev_per_atom": -0.135, "bulk_modulus_gpa": 7.66, "shear_modulus_gpa": 5.357, "failures": [], "structure_from_the_learned_potential": {"cubic_cell_side_angstrom": 14.381, "positions_angstrom": {"Ge": [[9.686, 6.658, 2.899], [5.282, 0.417, 11.482], [5.102, 12.329, 9.159], [12.657, 1.675, 13.648], [5.555, 7.716, 0.938], [11.345, 2.201, 11.122], [8.155, 7.243, 11.608], [14.134, 7.128, 5.939], [8.857, 13.871, 1.259], [11.168, 5.205, 5.622], [5.654, 11.73, 5.788], [3.705, 0.289, 13.884], [9.804, 4.959, 9.822], [1.085, 2.081, 4.575], [1.667, 4.936, 4.126], [7.019, 14.209, 4.043], [5.794, 1.3, 8.287], [2.81, 7.895, 2.83], [8.851, 8.17, 0.54], [0.903, 1.269, 1.161], [9.287, 1.937, 8.259]], "S": [[10.656, 3.02, 5.336], [5.979, 7.619, 11.991], [4.92, 2.802, 6.971], [2.003, 5.94, 2.172], [9.767, 11.906, 1.886], [4.127, 14.129, 8.362], [5.742, 6.297, 13.558], [6.711, 13.85, 1.877], [9.524, 8.514, 12.825], [7.008, 9.37, 0.856], [8.632, 5.075, 11.727], [2.737, 7.258, 12.395], [9.118, 13.943, 13.401], [7.157, 2.849, 2.686], [9.015, 11.894, 13.153], [14.245, 9.007, 7.211], [9.647, 6.786, 6.124], [4.675, 7.644, 4.067], [9.114, 2.831, 1.875], [6.656, 11.534, 7.781], [13.951, 2.952, 0.54], [7.733, 0.561, 7.413], [6.196, 2.052, 10.337], [5.637, 6.386, 2.753], [10.29, 8.682, 2.165], [0.836, 12.4, 7.956], [11.556, 11.546, 8.097], [3.021, 3.186, 4.31], [12.86, 5.615, 6.991], [11.566, 5.6, 3.432], [0.657, 0.405, 3.195], [1.322, 9.313, 3.712], [3.614, 10.802, 5.676], [6.097, 12.721, 11.087], [8.473, 4.016, 8.298], [14.137, 3.822, 4.073], [5.593, 6.039, 7.219], [0.787, 1.264, 6.592], [11.13, 1.883, 6.958], [8.642, 7.953, 9.524], [10.492, 7.057, 9.406], [3.061, 0.383, 11.725], [8.286, 6.434, 4.623], [11.793, 4.016, 9.942], [13.321, 1.308, 11.542], [9.947, 1.063, 2.432], [9.863, 0.877, 10.138], [2.985, 1.925, 0.822], [0.285, 13.856, 14.336], [3.616, 8.779, 0.955], [10.728, 2.68, 13.225], [10.547, 11.36, 0.038], [5.831, 0.917, 13.555], [8.698, 5.976, 1.024], [11.699, 10.595, 9.831], [1.834, 6.308, 5.909], [1.073, 4.449, 10.498], [13.633, 11.296, 10.663], [5.098, 13.746, 5.066], [7.268, 10.995, 4.418], [3.52, 10.73, 9.487], [14.103, 12.952, 9.69], [12.641, 14.074, 0.286], [7.352, 2.03, 4.513], [8.473, 12.633, 4.816]], "Te": [[2.816, 4.767, 12.007], [6.201, 8.27, 7.709], [12.683, 8.958, 13.107], [3.554, 9.274, 7.548], [14.142, 13.39, 6.121], [13.577, 6.717, 11.604], [0.412, 9.874, 0.109], [2.278, 11.054, 12.74], [3.019, 3.534, 8.427], [1.347, 8.059, 10.665], [12.459, 10.219, 6.141], [3.611, 12.245, 0.447], [13.634, 8.031, 3.519], [4.546, 5.546, 9.516]]}}, "structure_relaxed_by_dft": {"cubic_cell_side_angstrom": 14.424, "positions_angstrom": {"Ge": [[9.707, 6.674, 2.848], [5.364, 0.528, 11.534], [5.252, 12.452, 9.247], [12.602, 1.581, 13.79], [5.579, 7.783, 0.872], [11.393, 2.232, 11.223], [8.207, 7.3, 11.565], [14.18, 7.056, 5.842], [8.723, 13.943, 1.264], [11.189, 5.192, 5.577], [5.605, 11.797, 5.869], [3.694, 0.392, 13.904], [9.868, 4.982, 9.839], [1.234, 2.011, 4.633], [1.722, 4.884, 4.1], [6.935, 14.299, 4.091], [5.846, 1.396, 8.317], [2.81, 7.824, 2.747], [8.878, 8.204, 0.466], [0.851, 1.245, 1.214], [9.347, 1.967, 8.292]], "S": [[10.617, 3.013, 5.359], [6.028, 7.695, 11.938], [4.972, 2.865, 6.981], [2.037, 5.847, 2.108], [9.567, 11.946, 1.912], [4.208, 14.237, 8.475], [5.781, 6.385, 13.505], [6.58, 13.975, 1.916], [9.612, 8.532, 12.805], [7.042, 9.438, 0.758], [8.651, 5.119, 11.716], [2.7, 7.434, 12.193], [9.049, 13.98, 13.454], [7.104, 2.885, 2.71], [8.871, 11.937, 13.21], [14.392, 8.91, 7.173], [9.687, 6.789, 6.097], [4.656, 7.577, 4.018], [9.045, 2.871, 1.853], [6.719, 11.586, 7.811], [13.756, 2.833, 0.805], [7.796, 0.587, 7.457], [6.257, 2.168, 10.371], [5.693, 6.425, 2.668], [10.329, 8.692, 2.097], [0.863, 12.557, 8.259], [11.417, 10.84, 8.266], [3.132, 3.179, 4.288], [12.915, 5.537, 6.926], [11.574, 5.545, 3.365], [0.874, 0.31, 3.244], [1.266, 9.191, 3.624], [3.562, 10.855, 5.909], [6.273, 12.901, 11.155], [8.529, 4.044, 8.307], [14.261, 3.706, 4.096], [5.558, 6.136, 7.117], [1.03, 1.189, 6.649], [11.198, 1.956, 6.996], [8.746, 7.991, 9.47], [10.573, 7.056, 9.351], [3.138, 0.404, 11.713], [8.316, 6.476, 4.596], [11.866, 4.058, 10.063], [13.362, 1.336, 11.696], [9.889, 1.101, 2.373], [9.916, 0.921, 10.188], [2.843, 2.07, 0.686], [0.302, 13.918, 14.325], [3.599, 8.785, 0.882], [10.688, 2.637, 13.319], [10.332, 11.349, 0.079], [5.82, 1.086, 13.631], [8.683, 6.01, 0.972], [12.216, 10.048, 9.852], [1.859, 6.268, 5.878], [1.198, 4.287, 10.629], [13.485, 11.661, 10.846], [5.039, 13.841, 5.183], [7.158, 11.081, 4.402], [3.689, 10.849, 9.661], [13.66, 13.084, 9.518], [12.697, 13.939, 0.243], [7.306, 2.088, 4.532], [8.389, 12.689, 4.8]], "Te": [[2.971, 4.898, 11.974], [6.303, 8.252, 7.751], [12.756, 9.266, 13.233], [3.668, 9.333, 7.79], [0.034, 13.278, 6.172], [13.474, 6.877, 12.046], [0.452, 10.118, 0.238], [2.29, 11.182, 12.818], [3.027, 3.466, 8.479], [1.097, 7.889, 10.541], [12.895, 10.46, 6.182], [3.703, 12.368, 0.397], [13.668, 7.826, 3.409], [4.584, 5.519, 9.533]]}}, "run_times": ["melt and quench on a learned NEP in LAMMPS, and an anneal on PET-MAD-S 1.6, 6 runs (100 atoms): 1,156 to 1,304 s each on 4 vCPUs (AMD EPYC).", "r²SCAN+rVV10 relaxation in VASP, 6 runs (100 atoms): 646 to 2,484 s each on 16 vCPUs (AMD EPYC, Intel Xeon).", "r²SCAN response to a field in VASP, 4 runs (100 atoms): 1,973 to 3,849 s each on 16 vCPUs (AMD EPYC).", "r²SCAN+rVV10 force constants in VASP, 4 runs (100 atoms): 475 to 656 s each on 16 vCPUs (AMD EPYC, Intel Xeon).", "r²SCAN+rVV10 elastic constants in VASP, 6 runs (100 atoms): 938 to 2,103 s each on 16 vCPUs (AMD EPYC).", "HSE06 levels in VASP, 4 runs (100 atoms): 181 to 219 s each on 16 vCPUs (AMD EPYC, Intel Xeon).", "r²SCAN optical spectrum in VASP, 4 runs (100 atoms): 483 to 854 s each on 16 vCPUs (AMD EPYC)."]}